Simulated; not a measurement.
{"material": "monolayer PbI₂ on Al(111)", "family": "contacts to monolayer semiconductors", "design": {"channel": "PbI2", "contact": "Al", "face": null}, "system": "monolayer PbI₂ on Al(111)", "channel": "PbI₂", "contact": "Al", "contact_structure": "fcc", "contact_face": "(111)", "method": "One unstrained sheet on a slab of the contact, relaxed in r²SCAN+rVV10 by our DFT code, with 0.1 eV of Gaussian smearing, from a structure that the learned potential PET-MAD had chosen and relaxed. The Fermi level and the electrostatic potential are from r²SCAN+rVV10 single points in our DFT code. The work of separation is from r²SCAN+rVV10 single points on the whole and its two parts, in our DFT code. The free sheet's HSE06 band edges, from our DFT code, with spin–orbit shifts from HSE06 runs with and without the coupling in our DFT code, are placed by the electrostatic potential at the sheet's innermost atoms. The values are the cells' weighted mean. The check against measurements used spin–orbit shifts from r²SCAN+rVV10 in VASP, and wasn't repeated with the shifts that are used here.", "check_against_measurements": {"summary": "Against published spectra of 18 monolayers on clean conductors (such as those of Bruix et al.), hole barriers were 0.20 eV off (root mean square, and 0.64 at worst), and the change from one channel to another 0.13 eV off, while three monolayer transistors' electron barriers (Xing et al. and Liu et al.) were 0.16 to 0.63 eV under the calculated ones. The change from one contact to another is much less sure: in those spectra it was 0.23 eV off, no better than predicting no change (0.20), and in devices, mostly of thicker flakes that were calculated as one sheet, it was 0.34 eV off against 0.42, a gain that rests on one laboratory's series, with only 5 of 14 large calculated changes measured at half their size or more. One more measured contact gave no result, as its relaxation didn't settle. A later comparison, with one spectrum each of MoSSe, WSSe, PtTe₂, phosphorene, arsenene and PbI₂ (such as that of Sakano et al.), was worse: their hole barriers were 0.38 eV off (0.73 for phosphorene), and a change of channel 0.41 eV, against 0.73 for predicting none. Beyond those, only the dichalcogenides of Mo and W, PtSe₂, InSe and GaSe were compared. The other properties, the metallic compounds and most of the other contacts weren't.", "properties": {"electron barrier": {"bar": "missed, with an error of 0.23 eV in a change of contact in spectra, against 0.20 for predicting no change, though it met the bar in devices and, over all the spectra, for a change of channel", "least_change_taken_as_resolved": "0.45 eV"}, "hole barrier": {"bar": "missed, with an error of 0.23 eV in a change of contact in spectra, against 0.20 for predicting no change, though it met the bar in devices and, over all the spectra, for a change of channel", "least_change_taken_as_resolved": "0.45 eV"}}, "failed": {"a barrier's change between two contacts, against spectra": "an error in a change of 0.23 eV, against a bar of 0.40 and 0.20 for predicting no change, though it beat that against devices"}}, "limits": "This is an ideal, clean and static contact to an undoped sheet, unlike a metal that is evaporated straight onto one. The free sheet's edges are moved rigidly, which leaves out the contact's screening of the gap and the mixing of their states. Barriers read from transistors can be far lower. Only pure Fe, Co and Ni have spin, and no charge density wave is looked for, though a contact's free top layer can relax into one. The sheet can shift one thin slab's work function by up to about 0.3 eV.", "caution": "Some of these results are doubtful; see the notes after them.", "definitions": "The electron barrier is the sheet's conduction edge less the Fermi level, and the hole barrier the Fermi level less its valence edge. The spacing is between the two facing planes of atoms. The work of separation parts the two without letting either relax.", "free_sheet": {"structure": "1T", "lattice_A": [4.556, 4.556], "ionisation_energy_eV": 6.732, "electron_affinity_eV": 4.278}, "values": {"electron_barrier_eV": -0.192, "hole_barrier_eV": 2.646, "work_function_of_slab_underside_eV": 4.168, "vacuum_level_change_on_adding_sheet_eV": -0.099, "rigid_work_of_separation_J_per_m2": 0.242, "spacing_between_outer_planes_A": 3.651}, "cells": [{"contact_thickness": "4 planes", "contact_strains": [-0.0196, -0.0196], "area_A2": 125.82, "weight": 0.5, "values": {"electron_barrier_eV": -0.211, "hole_barrier_eV": 2.665, "work_function_of_slab_underside_eV": 4.15, "vacuum_level_change_on_adding_sheet_eV": -0.104, "rigid_work_of_separation_J_per_m2": 0.238, "spacing_between_outer_planes_A": 3.662}, "largest_force_eV_per_A": 0.011, "structure_from_learned_potential": {"cell_A": [[-2.278, 11.836, 0.0], [-9.111, -7.891, 0.0], [0.0, 0.0, 28.352]], "symbols": ["I", "Pb", "I", "I", "Pb", "I", "I", "Pb", "I", "I", "Pb", "I", "I", "Pb", "I", "I", "Pb", "I", "I", "Pb", "I", "Al", "Al", "Al", "Al", "Al", "Al", "Al", "Al", "Al", "Al", "Al", "Al", "Al", "Al", "Al", "Al", "Al", "Al", "Al", "Al", "Al", "Al", "Al", "Al", "Al", "Al", "Al", "Al", "Al", "Al", "Al", "Al", "Al", "Al", "Al", "Al", "Al", "Al", "Al", "Al", "Al", "Al", "Al", "Al", "Al", "Al", "Al", "Al", "Al", "Al", "Al", "Al", "Al", "Al", "Al", "Al", "Al", "Al", "Al", "Al", "Al", "Al", "Al", "Al", "Al", "Al", "Al", "Al", "Al", "Al", "Al", "Al", "Al", "Al", "Al", "Al"], "positions_A": [[-10.78, 1.433, 21.322], [-10.793, 4.052, 19.415], [-8.508, 2.715, 17.524], [-13.052, 5.378, 21.318], [-13.056, 8.003, 19.412], [-10.78, 6.673, 17.46], [-8.518, 5.361, 21.321], [-8.506, 7.986, 19.417], [-6.21, 6.651, 17.53], [-10.774, 9.297, 21.318], [-10.779, 11.941, 19.458], [-8.489, 10.623, 17.528], [-3.934, 5.354, 21.319], [-3.952, 7.996, 19.451], [-1.657, 6.702, 17.524], [-6.24, 9.304, 21.319], [-6.232, 11.951, 19.458], [-3.976, 10.622, 17.526], [-8.504, 13.253, 21.352], [-8.512, 15.88, 19.46], [-6.236, 14.582, 17.523], [-8.512, -5.189, 14.142], [-5.88, -4.343, 14.069], [-7.926, -2.49, 14.056], [-9.947, -0.625, 14.091], [-5.273, -1.66, 14.09], [-7.32, 0.219, 14.06], [-9.355, 2.076, 14.088], [-2.638, -0.822, 14.089], [-4.679, 1.034, 14.059], [-6.705, 2.911, 14.061], [-8.747, 4.792, 14.058], [0.015, 0.001, 14.072], [-2.03, 1.861, 14.058], [-4.077, 3.746, 14.092], [-6.119, 5.608, 14.089], [-1.448, 4.559, 14.071], [-3.486, 6.439, 14.057], [-5.512, 8.319, 14.06], [-2.872, 9.133, 14.06], [-0.48, 1.523, 11.723], [-6.954, -5.537, 11.723], [-8.992, -3.668, 11.723], [-1.918, 6.091, 11.723], [-6.354, -2.838, 11.723], [-8.392, -0.969, 11.723], [-10.43, 0.9, 11.723], [-3.716, -2.007, 11.723], [-5.755, -0.138, 11.723], [-7.793, 1.73, 11.723], [-9.831, 3.599, 11.723], [-3.357, 10.659, 11.723], [-3.117, 0.692, 11.723], [-5.155, 2.561, 11.723], [-7.193, 4.43, 11.723], [-2.518, 3.392, 11.723], [-4.556, 5.26, 11.723], [-6.594, 7.129, 11.723], [-3.956, 7.96, 11.723], [-1.558, 0.346, 9.367], [-8.033, -6.714, 9.367], [-0.959, 3.046, 9.367], [-2.997, 4.914, 9.367], [-7.433, -4.015, 9.367], [-9.471, -2.146, 9.367], [-2.398, 7.614, 9.367], [-4.796, -3.184, 9.367], [-6.834, -1.315, 9.367], [-8.872, 0.554, 9.367], [-10.91, 2.423, 9.367], [-4.436, 9.483, 9.367], [-4.196, -0.484, 9.367], [-6.234, 1.384, 9.367], [-8.272, 3.253, 9.367], [-3.597, 2.215, 9.367], [-5.635, 4.084, 9.367], [-7.673, 5.953, 9.367], [-5.035, 6.783, 9.367], [-2.638, -0.831, 7.0], [0.0, 0.0, 7.0], [-2.038, 1.869, 7.0], [-4.076, 3.738, 7.0], [-8.512, -5.191, 7.0], [-1.439, 4.568, 7.0], [-3.477, 6.437, 7.0], [-5.874, -4.361, 7.0], [-7.913, -2.492, 7.0], [-9.951, -0.623, 7.0], [-2.877, 9.137, 7.0], [-5.515, 8.306, 7.0], [-5.275, -1.661, 7.0], [-7.313, 0.208, 7.0], [-9.351, 2.076, 7.0], [-4.676, 1.038, 7.0], [-6.714, 2.907, 7.0], [-8.752, 4.776, 7.0], [-6.114, 5.607, 7.0]]}, "structure_after_dft": {"cell_A": [[-2.278, 11.836, 0.0], [-9.111, -7.891, 0.0], [0.0, 0.0, 28.352]], "symbols": ["I", "Pb", "I", "I", "Pb", "I", "I", "Pb", "I", "I", "Pb", "I", "I", "Pb", "I", "I", "Pb", "I", "I", "Pb", "I", "Al", "Al", "Al", "Al", "Al", "Al", "Al", "Al", "Al", "Al", "Al", "Al", "Al", "Al", "Al", "Al", "Al", "Al", "Al", "Al", "Al", "Al", "Al", "Al", "Al", "Al", "Al", "Al", "Al", "Al", "Al", "Al", "Al", "Al", "Al", "Al", "Al", "Al", "Al", "Al", "Al", "Al", "Al", "Al", "Al", "Al", "Al", "Al", "Al", "Al", "Al", "Al", "Al", "Al", "Al", "Al", "Al", "Al", "Al", "Al", "Al", "Al", "Al", "Al", "Al", "Al", "Al", "Al", "Al", "Al", "Al", "Al", "Al", "Al", "Al", "Al"], "positions_A": [[-10.789, 1.412, 21.475], [-10.789, 4.044, 19.59], [-8.513, 2.723, 17.69], [-13.062, 5.362, 21.48], [-13.063, 7.99, 19.591], [-10.788, 6.673, 17.682], [-8.513, 5.36, 21.478], [-8.509, 7.987, 19.589], [-6.232, 6.666, 17.687], [-10.785, 9.3, 21.478], [-10.785, 11.934, 19.596], [-8.502, 10.62, 17.69], [-3.953, 5.36, 21.475], [-3.954, 7.989, 19.586], [-1.669, 6.676, 17.686], [-6.23, 9.301, 21.475], [-6.232, 11.936, 19.598], [-3.961, 10.624, 17.687], [-8.51, 13.249, 21.486], [-8.511, 15.877, 19.596], [-6.235, 14.57, 17.69], [-8.513, -5.192, 14.019], [-5.877, -4.357, 14.029], [-7.917, -2.492, 14.026], [-9.948, -0.622, 14.026], [-5.273, -1.663, 14.025], [-7.315, 0.209, 14.024], [-9.354, 2.074, 14.025], [-2.64, -0.83, 14.026], [-4.676, 1.036, 14.025], [-6.711, 2.907, 14.024], [-8.75, 4.779, 14.026], [0.004, -0.001, 14.029], [-2.037, 1.865, 14.026], [-4.077, 3.741, 14.026], [-6.115, 5.603, 14.026], [-1.441, 4.564, 14.029], [-3.481, 6.437, 14.024], [-5.512, 8.309, 14.023], [-2.876, 9.132, 14.024], [-0.48, 1.523, 11.668], [-6.954, -5.537, 11.668], [-8.992, -3.668, 11.668], [-1.918, 6.091, 11.668], [-6.354, -2.838, 11.668], [-8.392, -0.969, 11.668], [-10.43, 0.9, 11.668], [-3.716, -2.007, 11.668], [-5.755, -0.138, 11.668], [-7.793, 1.73, 11.668], [-9.831, 3.599, 11.668], [-3.357, 10.659, 11.668], [-3.117, 0.692, 11.668], [-5.155, 2.561, 11.668], [-7.193, 4.43, 11.668], [-2.518, 3.392, 11.668], [-4.556, 5.26, 11.668], [-6.594, 7.129, 11.668], [-3.956, 7.96, 11.668], [-1.558, 0.346, 9.327], [-8.033, -6.714, 9.327], [-0.959, 3.046, 9.327], [-2.997, 4.914, 9.327], [-7.433, -4.015, 9.327], [-9.471, -2.146, 9.327], [-2.398, 7.614, 9.327], [-4.796, -3.184, 9.327], [-6.834, -1.315, 9.327], [-8.872, 0.554, 9.327], [-10.91, 2.423, 9.327], [-4.436, 9.483, 9.327], [-4.196, -0.484, 9.327], [-6.234, 1.384, 9.327], [-8.272, 3.253, 9.327], [-3.597, 2.215, 9.327], [-5.635, 4.084, 9.327], [-7.673, 5.953, 9.327], [-5.035, 6.783, 9.327], [-2.638, -0.831, 6.97], [0.0, 0.0, 6.97], [-2.038, 1.869, 6.97], [-4.076, 3.738, 6.97], [-8.512, -5.191, 6.97], [-1.439, 4.568, 6.97], [-3.477, 6.437, 6.97], [-5.874, -4.361, 6.97], [-7.913, -2.492, 6.97], [-9.951, -0.623, 6.97], [-2.877, 9.137, 6.97], [-5.515, 8.306, 6.97], [-5.275, -1.661, 6.97], [-7.313, 0.208, 6.97], [-9.351, 2.076, 6.97], [-4.676, 1.038, 6.97], [-6.714, 2.907, 6.97], [-8.752, 4.776, 6.97], [-6.114, 5.607, 6.97]]}}, {"contact_thickness": "5 planes", "contact_strains": [-0.0196, -0.0196], "area_A2": 125.82, "weight": 0.5, "values": {"electron_barrier_eV": -0.172, "hole_barrier_eV": 2.626, "work_function_of_slab_underside_eV": 4.186, "vacuum_level_change_on_adding_sheet_eV": -0.093, "rigid_work_of_separation_J_per_m2": 0.247, "spacing_between_outer_planes_A": 3.64}, "largest_force_eV_per_A": 0.014, "structure_from_learned_potential": {"cell_A": [[-2.278, 11.836, 0.0], [-9.111, -7.891, 0.0], [0.0, 0.0, 30.674]], "symbols": ["I", "Pb", "I", "I", "Pb", "I", "I", "Pb", "I", "I", "Pb", "I", "I", "Pb", "I", "I", "Pb", "I", "I", "Pb", "I", "Al", "Al", "Al", "Al", "Al", "Al", "Al", "Al", "Al", "Al", "Al", "Al", "Al", "Al", "Al", "Al", "Al", "Al", "Al", "Al", "Al", "Al", "Al", "Al", "Al", "Al", "Al", "Al", "Al", "Al", "Al", "Al", "Al", "Al", "Al", "Al", "Al", "Al", "Al", "Al", "Al", "Al", "Al", "Al", "Al", "Al", "Al", "Al", "Al", "Al", "Al", "Al", "Al", "Al", "Al", "Al", "Al", "Al", "Al", "Al", "Al", "Al", "Al", "Al", "Al", "Al", "Al", "Al", "Al", "Al", "Al", "Al", "Al", "Al", "Al", "Al", "Al", "Al", "Al", "Al", "Al", "Al", "Al", "Al", "Al", "Al", "Al", "Al", "Al", "Al", "Al", "Al", "Al", "Al", "Al"], "positions_A": [[-10.788, 1.427, 23.638], [-10.802, 4.042, 21.728], [-8.516, 2.703, 19.841], [-13.059, 5.37, 23.633], [-13.064, 7.993, 21.724], [-10.788, 6.662, 19.767], [-8.528, 5.351, 23.637], [-8.514, 7.976, 21.73], [-6.216, 6.64, 19.847], [-10.781, 9.285, 23.634], [-10.786, 11.931, 21.778], [-8.497, 10.615, 19.845], [-3.939, 5.342, 23.635], [-3.96, 7.986, 21.769], [-1.666, 6.693, 19.841], [-6.251, 9.292, 23.634], [-6.24, 11.942, 21.778], [-3.985, 10.61, 19.843], [-8.512, 13.243, 23.674], [-8.522, 15.87, 21.78], [-6.245, 14.57, 19.839], [-8.514, -5.192, 16.474], [-5.883, -4.345, 16.388], [-7.929, -2.494, 16.374], [-9.949, -0.628, 16.409], [-5.276, -1.662, 16.41], [-7.322, 0.216, 16.376], [-9.357, 2.073, 16.407], [-2.64, -0.825, 16.407], [-4.682, 1.031, 16.375], [-6.708, 2.909, 16.378], [-8.75, 4.79, 16.375], [0.013, -0.002, 16.392], [-2.032, 1.858, 16.375], [-4.079, 3.743, 16.413], [-6.122, 5.606, 16.407], [-1.451, 4.556, 16.391], [-3.488, 6.437, 16.375], [-5.514, 8.317, 16.378], [-2.874, 9.13, 16.378], [-0.48, 1.523, 14.049], [-6.954, -5.537, 14.049], [-8.992, -3.668, 14.049], [-1.918, 6.091, 14.049], [-6.354, -2.838, 14.049], [-8.392, -0.969, 14.049], [-10.43, 0.9, 14.049], [-3.716, -2.007, 14.049], [-5.755, -0.138, 14.049], [-7.793, 1.73, 14.049], [-9.831, 3.599, 14.049], [-3.357, 10.659, 14.049], [-3.117, 0.692, 14.049], [-5.155, 2.561, 14.049], [-7.193, 4.43, 14.049], [-2.518, 3.392, 14.049], [-4.556, 5.26, 14.049], [-6.594, 7.129, 14.049], [-3.956, 7.96, 14.049], [-1.558, 0.346, 11.712], [-8.033, -6.714, 11.712], [-0.959, 3.046, 11.712], [-2.997, 4.914, 11.712], [-7.433, -4.015, 11.712], [-9.471, -2.146, 11.712], [-2.398, 7.614, 11.712], [-4.796, -3.184, 11.712], [-6.834, -1.315, 11.712], [-8.872, 0.554, 11.712], [-10.91, 2.423, 11.712], [-4.436, 9.483, 11.712], [-4.196, -0.484, 11.712], [-6.234, 1.384, 11.712], [-8.272, 3.253, 11.712], [-3.597, 2.215, 11.712], [-5.635, 4.084, 11.712], [-7.673, 5.953, 11.712], [-5.035, 6.783, 11.712], [-2.638, -0.831, 9.359], [0.0, 0.0, 9.359], [-2.038, 1.869, 9.359], [-4.076, 3.738, 9.359], [-8.512, -5.191, 9.359], [-1.439, 4.568, 9.359], [-3.477, 6.437, 9.359], [-5.874, -4.361, 9.359], [-7.913, -2.492, 9.359], [-9.951, -0.623, 9.359], [-2.877, 9.137, 9.359], [-5.515, 8.306, 9.359], [-5.275, -1.661, 9.359], [-7.313, 0.208, 9.359], [-9.351, 2.076, 9.359], [-4.676, 1.038, 9.359], [-6.714, 2.907, 9.359], [-8.752, 4.776, 9.359], [-6.114, 5.607, 9.359], [-3.716, -2.007, 7.0], [-3.357, 10.659, 7.0], [-3.117, 0.692, 7.0], [-5.155, 2.561, 7.0], [-0.48, 1.523, 7.0], [-2.518, 3.392, 7.0], [-4.556, 5.26, 7.0], [-6.954, -5.537, 7.0], [-8.992, -3.668, 7.0], [-1.918, 6.091, 7.0], [-3.956, 7.96, 7.0], [-6.594, 7.129, 7.0], [-6.354, -2.838, 7.0], [-8.392, -0.969, 7.0], [-10.43, 0.9, 7.0], [-5.755, -0.138, 7.0], [-7.793, 1.73, 7.0], [-9.831, 3.599, 7.0], [-7.193, 4.43, 7.0]]}, "structure_after_dft": {"cell_A": [[-2.278, 11.836, 0.0], [-9.111, -7.891, 0.0], [0.0, 0.0, 30.674]], "symbols": ["I", "Pb", "I", "I", "Pb", "I", "I", "Pb", "I", "I", "Pb", "I", "I", "Pb", "I", "I", "Pb", "I", "I", "Pb", "I", "Al", "Al", "Al", "Al", "Al", "Al", "Al", "Al", "Al", "Al", "Al", "Al", "Al", "Al", "Al", "Al", "Al", "Al", "Al", "Al", "Al", "Al", "Al", "Al", "Al", "Al", "Al", "Al", "Al", "Al", "Al", "Al", "Al", "Al", "Al", "Al", "Al", "Al", "Al", "Al", "Al", "Al", "Al", "Al", "Al", "Al", "Al", "Al", "Al", "Al", "Al", "Al", "Al", "Al", "Al", "Al", "Al", "Al", "Al", "Al", "Al", "Al", "Al", "Al", "Al", "Al", "Al", "Al", "Al", "Al", "Al", "Al", "Al", "Al", "Al", "Al", "Al", "Al", "Al", "Al", "Al", "Al", "Al", "Al", "Al", "Al", "Al", "Al", "Al", "Al", "Al", "Al", "Al", "Al", "Al"], "positions_A": [[-10.794, 1.405, 23.793], [-10.795, 4.036, 21.906], [-8.518, 2.715, 20.007], [-13.069, 5.352, 23.796], [-13.07, 7.98, 21.906], [-10.795, 6.665, 19.997], [-8.52, 5.352, 23.796], [-8.516, 7.979, 21.904], [-6.238, 6.658, 20.006], [-10.793, 9.291, 23.795], [-10.792, 11.925, 21.911], [-8.509, 10.612, 20.006], [-3.959, 5.35, 23.793], [-3.96, 7.98, 21.904], [-1.678, 6.667, 20.005], [-6.239, 9.294, 23.793], [-6.239, 11.927, 21.912], [-3.966, 10.614, 20.005], [-8.517, 13.24, 23.802], [-8.517, 15.869, 21.912], [-6.242, 14.56, 20.006], [-8.513, -5.192, 16.362], [-5.877, -4.357, 16.367], [-7.917, -2.493, 16.364], [-9.949, -0.623, 16.366], [-5.273, -1.663, 16.366], [-7.315, 0.209, 16.362], [-9.354, 2.074, 16.366], [-2.64, -0.83, 16.366], [-4.677, 1.036, 16.362], [-6.712, 2.906, 16.361], [-8.751, 4.778, 16.364], [0.004, -0.001, 16.366], [-2.037, 1.865, 16.364], [-4.077, 3.74, 16.367], [-6.115, 5.604, 16.366], [-1.442, 4.564, 16.366], [-3.481, 6.436, 16.362], [-5.514, 8.309, 16.361], [-2.876, 9.132, 16.362], [-0.48, 1.523, 13.996], [-6.954, -5.537, 13.996], [-8.992, -3.668, 13.996], [-1.918, 6.091, 13.996], [-6.354, -2.838, 13.996], [-8.392, -0.969, 13.996], [-10.43, 0.9, 13.996], [-3.716, -2.007, 13.996], [-5.755, -0.138, 13.996], [-7.793, 1.73, 13.996], [-9.831, 3.599, 13.996], [-3.357, 10.659, 13.996], [-3.117, 0.692, 13.996], [-5.155, 2.561, 13.996], [-7.193, 4.43, 13.996], [-2.518, 3.392, 13.996], [-4.556, 5.26, 13.996], [-6.594, 7.129, 13.996], [-3.956, 7.96, 13.996], [-1.558, 0.346, 11.668], [-8.033, -6.714, 11.668], [-0.959, 3.046, 11.668], [-2.997, 4.914, 11.668], [-7.433, -4.015, 11.668], [-9.471, -2.146, 11.668], [-2.398, 7.614, 11.668], [-4.796, -3.184, 11.668], [-6.834, -1.315, 11.668], [-8.872, 0.554, 11.668], [-10.91, 2.423, 11.668], [-4.436, 9.483, 11.668], [-4.196, -0.484, 11.668], [-6.234, 1.384, 11.668], [-8.272, 3.253, 11.668], [-3.597, 2.215, 11.668], [-5.635, 4.084, 11.668], [-7.673, 5.953, 11.668], [-5.035, 6.783, 11.668], [-2.638, -0.831, 9.337], [0.0, 0.0, 9.337], [-2.038, 1.869, 9.337], [-4.076, 3.738, 9.337], [-8.512, -5.191, 9.337], [-1.439, 4.568, 9.337], [-3.477, 6.437, 9.337], [-5.874, -4.361, 9.337], [-7.913, -2.492, 9.337], [-9.951, -0.623, 9.337], [-2.877, 9.137, 9.337], [-5.515, 8.306, 9.337], [-5.275, -1.661, 9.337], [-7.313, 0.208, 9.337], [-9.351, 2.076, 9.337], [-4.676, 1.038, 9.337], [-6.714, 2.907, 9.337], [-8.752, 4.776, 9.337], [-6.114, 5.607, 9.337], [-3.716, -2.007, 6.969], [-3.357, 10.659, 6.969], [-3.117, 0.692, 6.969], [-5.155, 2.561, 6.969], [-0.48, 1.523, 6.969], [-2.518, 3.392, 6.969], [-4.556, 5.26, 6.969], [-6.954, -5.537, 6.969], [-8.992, -3.668, 6.969], [-1.918, 6.091, 6.969], [-3.956, 7.96, 6.969], [-6.594, 7.129, 6.969], [-6.354, -2.838, 6.969], [-8.392, -0.969, 6.969], [-10.43, 0.9, 6.969], [-5.755, -0.138, 6.969], [-7.793, 1.73, 6.969], [-9.831, 3.599, 6.969], [-7.193, 4.43, 6.969]]}}], "notes_on_the_results": {"notes": ["a negative electron barrier means that there is none, and its size is overstated, by up to 0.62 eV, since in the slab's own method, which has no spin–orbit coupling, that band begins to fill so much later"]}, "run_times": ["starting structure from the learned potential PET-MAD, 2 runs (97 to 116 atoms): 45 to 49 s each on 16 vCPUs (AMD EPYC).", "r²SCAN+rVV10 relaxation in our DFT code, 2 runs (97 to 116 atoms): 316 to 351 s each on 60 vCPUs (AMD EPYC).", "r²SCAN+rVV10 single point in our DFT code, 2 runs (97 to 116 atoms): 73 to 116 s each on 60 vCPUs (AMD EPYC).", "r²SCAN+rVV10 single points on the whole and its two parts in our DFT code, 2 runs (97 to 116 atoms): 93 to 107 s each on 60 vCPUs (AMD EPYC).", "HSE06 run on the free sheet of PbI₂ for its spin–orbit shifts, without the coupling, started from r²SCAN, in our DFT code (3 atoms): 760 s on 16 vCPUs (Intel Xeon).", "HSE06 run on the free sheet of PbI₂ for its spin–orbit shifts, with the coupling, started from r²SCAN, in our DFT code (3 atoms): 3,174 s on 16 vCPUs (Intel Xeon)."]}